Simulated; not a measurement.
{"formula": "TaMnRuGe", "space_group": "F-43m", "property": "refractive index and optical absorption", "method": {"name": "r²SCAN by independent particles, moved to HSE06's gap, without excitons, local fields, phonons or spin–orbit coupling", "program": "dft"}, "notes": ["The onsets share the error of HSE06's gap. In our tests on eight compounds of Cr, Fe, Co or Ni without moments, HSE06's gap was always wider than the measured one, by 0.5 to 2.3 eV, about as much as it lay above plain r²SCAN's.", "The remaining notes are on the crystal's structure and ground state.", "In an intermetallic compound, boride, carbide or silicide of a transition metal, the gap in r²SCAN can be too wide as well as too narrow."], "caution": "Some of these results are doubtful; see the notes after them.", "values": {"refractive_index_at_long_wavelengths": 4.59, "electronic_permittivity": 21.0, "refractive_index_at_589_nm": 5.69, "abbe_number": null, "onset_of_direct_absorption_at_1_per_μm_eV": 1.71, "onset_above_band_gap_eV": 1.07, "onset_of_direct_absorption_at_10_per_μm_eV": 2.21, "direct_absorption_at_589_nm_per_μm": 7.0, "efficiency_of_an_ideal_solar_cell_0.5_μm_thick_by_direct_absorption_percent": 6.9}, "structure": {"cell": {"a": 6.038}, "sites": [["Ta", "4a", 0, 0, 0], ["Mn", "4c", 0.25, 0.25, 0.25], ["Ru", "4d", 0.75, 0.75, 0.75], ["Ge", "4b", 0.5, 0.5, 0.5]], "relaxed_in": "r²SCAN", "starting_structure": "a calculated one from the Open Quantum Materials Database"}, "ground_state": {"method": "r²SCAN", "program": "dft", "energy_above_hull_meV_per_atom": 96, "magnetic_order": "none"}, "notes_on_the_results": {"notes": ["The shift to HSE06's gap, of 0.87 eV, is probably set by d or f levels. It would then be false for the other transitions, and this spectrum far from the real one.", "Every transition is moved up by 0.87 eV, which makes the least direct gap 1.44 eV, as in HSE06. The band gap in HSE06 is 0.63 eV, and without phonons nothing is absorbed between the two.", "The transition across r²SCAN's least direct gap, at X, is forbidden or nearly so: its Kane energy 2|p|²/m is under 0.01 eV. The first transition at that point whose mean Kane energy is 1 eV or more lies 2.30 eV higher.", "Up to 8 eV, the mean ε₂, smoothed, has peaks of 40 at 3.3 eV and 39 at 4.1 eV.", "Light of 589 nm lies above the direct gap, so the index there is the real part of a complex one, which we haven't tested and which can change fast with the wavelength. The index rises by 0.5261 from 656 to 486 nm, for an Abbe number of 8.9, which doesn't count, since the crystal absorbs at or near those wavelengths.", "Sunlight (AM1.5G) offers 61.3 mA/cm² above the band gap of 0.63 eV, of which a film 500 nm thick on a mirror, with no reflection at its front, absorbs 22.4 by direct transitions. With only the radiative loss of a perfect absorber with that gap, a film's efficiency would be 6.9%. With so indirect a gap a real film also absorbs with a phonon's help, as silicon does, and could be far more efficient. That is as uncertain as the absorption near the edge.", "The shift exceeds the gap that it corrects, so the strength of the absorption near the edge is uncertain.", "Spin–orbit coupling, which is left out, narrows the band gap by 0.07 eV, but hardly changes the least direct one."], "on_the_method": {"known_error": "In our test on pyrite, in which so large a shift was set by d levels, this method put the edge of absorption over 1 eV too high."}}, "run_times": {"this_property": ["HSE06 single point with band energies (4 atoms, 7×7×7 k-mesh, bands at 2 k-points): 17 s on 16 vCPUs (AMD EPYC).", "r²SCAN single point with independent-particle optics, 2 runs (4 atoms, 10×10×10 k-mesh): 10 s (1 k-point for the optics, 21 empty bands) and 54 s (28 empty bands) on 4 vCPUs (AMD EPYC).", "Together these used 8.8 vCPU-minutes."]}}